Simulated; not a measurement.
{"formula": "C4H2N4S4", "space_group": "C2/c", "property": "band gap", "method": {"name": "HSE06, without phonons or spin–orbit coupling, but for the values that name the coupling", "program": "dft", "known_error": "In our tests on crystals of molecules or rare-gas atoms, HSE06's gap was 2 to 4.6 eV narrower than our G₀W₀'s and 3.8 narrower than one measured band gap, though 0.3 above one edge of absorption."}, "notes": ["Coordinates of k are in the reciprocal axes of the conventional cell."], "values": {"band_gap_eV": 4.33, "gap_type": "indirect, but nearly direct", "valence_top_at": "Γ", "conduction_bottom_at": "zone-boundary point k = (0.5, 0.5, −0.5)", "least_direct_gap_eV": 4.35, "least_direct_gap_at": "zone-boundary point k = (0.5, 0.5, −0.5)", "band_gap_with_spin_orbit_eV": 4.33}, "structure": {"cell": {"a": 9.534, "b": 4.785, "c": 17.586, "beta": 100.13}, "sites": [["C", "8f", 0.0366, 0.0658, 0.1517], ["C", "8f", 0.062, 0.2815, 0.9364], ["H", "8f", 0.1238, 0.4394, 0.9717], ["N", "8f", 0.0705, 0.2283, 0.5597], ["N", "8f", 0.1285, 0.0283, 0.611], ["S", "8f", 0.085, 0.3272, 0.2221], ["S", "8f", 0.1299, 0.0854, 0.8697]], "relaxed_in": "r²SCAN+rVV10", "starting_structure": "a measured one from the Crystallography Open Database"}, "ground_state": {"method": "r²SCAN+rVV10", "program": "dft", "energy_above_hull_meV_per_atom": 359, "band_gap_eV": 3.43, "magnetic_order": "none"}, "notes_on_the_results": {"notes": ["Spin–orbit coupling doesn't change the gap in r²SCAN on this structure, and so is taken not to change HSE06's.", "The remaining notes are on the crystal's structure and ground state.", "Its volume ends 6% smaller than in the measured structure from which it began. The calculation leaves out thermal and zero-point expansion."]}, "run_times": {"this_property": ["HSE06 single point with band energies (28 atoms, 15 k-points, bands at 6 k-points): 24 s on 16 vCPUs (AMD EPYC).", "r²SCAN single point (28 atoms, 24 k-points): 8 s on 4 vCPUs (AMD EPYC).", "r²SCAN single point (28 atoms, 120 k-points): 8 s on 16 vCPUs (AMD EPYC).", "r²SCAN single point with band energies, 2 runs (28 atoms, 24 k-points): 10 s (bands at 58 k-points) and 11 s (bands at 77 k-points) on 16 vCPUs (AMD EPYC).", "r²SCAN+SOC single point with band energies (28 atoms, 24 k-points, with a search for the band edges over many further k-points): 17 s on 16 vCPUs (AMD EPYC).", "Together these used 19 vCPU-minutes.", "Of these, the runs added for a study of the band edges with spin–orbit coupling (methods run: r²SCAN, r²SCAN+SOC) used 13 vCPU-minutes.", "A calculation may also rest on runs that weren't added for it."]}}